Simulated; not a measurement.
{"formula": "LiBiB2O5", "space_group": "C2/c", "property": "orbital make-up of the electronic states", "method": {"name": "r²SCAN, with Löwdin's projections of the states", "program": "our DFT code", "known_error": "In our tests on 61 crystals, our DFT code and VASP agreed within 0.05 eV on a centre and 1 point on a share nine times in ten, but another choice of orbitals often changes a share by 10 to 60% of itself, and typically moves a centre by 0.1 eV, or by 0.3 for an early metal's d and 0.7 for a metal's p."}, "notes": ["Our DFT code projects the states on free atoms' orbitals, made orthogonal by Löwdin's method, and our own script averages over energy, so counts and shares are approximate.", "A shell's centre is the mean energy of the middle 80% of its filled states, over all its element's atoms, and its marks are the means around their 10% and 90% points. Its count includes its share of the bonds, so a formally empty shell has one too.", "What a shell has below the lowest energy that is counted, as in the 2s bands of N, O and F, is left out, so its count can be short.", "Energies are from the valence-band top, and states are counted down to −12 eV, or −17 for Bi 6s. A shell may have gaps between its marks, so its centre is a mean and needn't be a level. Weight in a distant band can pull a mark far out, and the centre too.", "The shares of the highest filled and the lowest empty state are means over any states that are degenerate with them. Those within 0.3 eV can differ, since a flatter band nearby can outweigh that state.", "The rest of the states lies in shells that aren't named, such as most elements' outer s, or in no orbital, as between the atoms. Most metals' empty p shells aren't projected on, so their neighbours' counts and shares take in part of that weight.", "These states are calculated without spin–orbit coupling, which would split Bi 6p.", "The remaining notes are on the crystal's structure and ground state.", "With spin–orbit coupling a gap in r²SCAN is usually too narrow, so it needn't be nearer the real one than the gap without."], "caution": "The crystal's structure or ground state is in some doubt; see the notes after the results.", "structure": {"cell": {"a": 7.492, "b": 9.655, "c": 6.361, "beta": 111.02}, "sites": [["Li", "4e", 0, 0.0887, 0.25], ["Bi", "4e", 0, 0.7568, 0.25], ["B", "8f", 0.1581, 0.3741, 0.2384], ["O", "4e", 0, 0.4466, 0.25], ["O", "8f", 0.1369, 0.2427, 0.1512], ["O", "8f", 0.1648, 0.0672, 0.691]], "relaxed_in": "r²SCAN", "starting_structure": "a calculated one from the Alexandria database"}, "values": {"filled_shells": {"Bi 6s": {"electrons_per_atom": 1.8, "centre_eV": -7.95, "lower_mark_eV": -9.7, "upper_mark_eV": -0.5}, "Bi 6p": {"electrons_per_atom": 1.3, "centre_eV": -3.54, "lower_mark_eV": -5.8, "upper_mark_eV": -1.2}, "B 2p": {"electrons_per_atom": 1.1, "centre_eV": -4.8, "lower_mark_eV": -7.6, "upper_mark_eV": -2.9}, "O 2p": {"electrons_per_atom": 5.0, "centre_eV": -3.08, "lower_mark_eV": -6.4, "upper_mark_eV": -0.8}}, "shares_within_0.3_eV_of_the_valence_band_top_percent": {"O 2p": 79, "Bi 6s": 15, "Bi 6p": 3, "B 2p": 1, "the rest": 2}, "shares_within_0.3_eV_of_the_conduction_band_bottom_percent": {"Bi 6p": 63, "O 2p": 14, "B 2p": 2, "the rest": 21}, "shares_of_the_highest_filled_state_percent": {"O 2p": 80, "Bi 6s": 16, "Bi 6p": 1, "B 2p": 1, "the rest": 1}, "shares_of_the_lowest_empty_state_percent": {"Bi 6p": 63, "O 2p": 13, "B 2p": 2, "the rest": 22}}, "ground_state": {"method": "r²SCAN", "program": "our DFT code", "energy_above_hull_meV_per_atom": 53, "magnetic_order": "none"}, "notes_on_the_results": {"notes": ["The remaining notes are on the crystal's structure and ground state.", "Another structure of this formula, one from the Materials Project in space group P2_1/c, lies 9 meV per atom below the crystal.", "Without spin–orbit coupling, a wide gap in r²SCAN of an oxide of Bi is typically within about 10% of the measured edge of absorption."]}, "run_times": {"this_property": ["Our DFT code, r²SCAN single point with density of states (18 atoms, 5×5×5 k-mesh, 10×10×10 k-mesh for the density of states): 50 s on 16 vCPUs (Intel Xeon)."]}}